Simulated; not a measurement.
{"formula": "LiAlO2", "space_group": "R-3m", "property": "effective masses", "method": {"name": "r²SCAN without spin–orbit coupling or phonons, as the bare bands' conductivity masses, averaged over each edge's carriers at 300 K", "program": "The DFT code and BoltzTraP2 26.3.1", "known_error": "In our tests against HSE06 with spin–orbit coupling, r²SCAN's mean masses were 8% off for the electrons of 12 semiconductors and 13% off for the holes of nine, which were mostly too light."}, "notes": ["A carrier's mass is the harmonic mean over directions.", "The distance to the next band is the least at one k-point, among the states within 0.1 eV of the edge.", "Coordinates of k are in the reciprocal axes of the conventional cell.", "The remaining notes are on the crystal's structure and ground state.", "The measured crystal that matches it was made under high pressure, and may be only metastable at normal pressure.", "The gap in r²SCAN is typically 20 to 30% too narrow, by our tests."], "values": {"electron_mass_mₑ": 0.54, "electron_masses_by_direction_mₑ": {"in the ab plane": 0.47, "along c": 0.72}, "electron_density_of_states_mass_mₑ": 0.54, "effective_density_of_conduction_states_at_300_K_per_cm3": 9.9e+18, "conduction_bottom_at": "Γ", "distance_to_the_next_conduction_band_eV": 1.87, "hole_mass_mₑ": 1.9, "hole_masses_by_direction_mₑ": {"in the ab plane": 4.1, "along c": 0.91}, "hole_density_of_states_mass_mₑ": 7.7, "effective_density_of_valence_states_at_300_K_per_cm3": 5.3e+20, "valence_top_at": "near k = (0.08, 0.08, 0)", "distance_to_the_next_valence_band_eV": 0.06}, "structure": {"cell": {"a": 2.797, "c": 14.162}, "sites": [["Li", "3a", 0, 0, 0], ["Al", "3b", 0, 0, 0.5], ["O", "6c", 0, 0, 0.2385]], "relaxed_in": "r²SCAN", "starting_structure": "a measured one from the Crystallography Open Database"}, "ground_state": {"method": "r²SCAN", "program": "dft", "energy_above_hull_meV_per_atom": 0, "magnetic_order": "none"}, "run_times": {"this_property": ["r²SCAN single point with band energies, 6 runs (4 atoms, 256 k-points): from 5 s (bands at 297 k-points) to 7 s (bands at 320 k-points) on 4 vCPUs (AMD EPYC), summing to 36 s.", "BoltzTraP2, band interpolation and Boltzmann transport (4 atoms, 4 bands, 688 irreducible k-points): 19 s on 4 vCPUs (AMD EPYC).", "Together these used 3.7 vCPU-minutes."]}}